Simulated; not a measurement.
{"material": "amorphous Nb₀.₉Dy₀.₁O₁.₇₅N₀.₄₄ on 4H-SiC", "family": "amorphous insulators on GaN and silicon carbide", "design": {"channel": "4H-SiC", "host": "Nb", "guest": "Dy", "share": 0.1, "nitrogen": 0.2}, "what": "one periodic stack of amorphous Nb₀.₉Dy₀.₁O₁.₇₅N₀.₄₄ and 4H-SiC(0001), with two interfaces", "formula": "Dy3Nb27C120H24N16O60Si120", "method": "Quenched from the melt with the learned potential PET-MAD, and partly relaxed in r²SCAN (our DFT code) with the channel's inner planes held. The barriers use this stack's line-up, HSE06 edges for the channel, and dielectric-dependent PBE0 edges for the vibrating glass. The channel is two mirrored halves, whose backs are capped with hydrogen and face each other across a gap.", "check_against_measurements": {"summary": "Barriers for holes were compared with 18 photoemission values from three groups, mostly of simple oxides on GaN. A change of insulator within one group's values was 0.63 eV off, against 1.03 eV for predicting no change, but among the metal oxides alone it was hardly better than predicting no change. Barriers for electrons failed the same check (1.6 eV off, no better than no change), and oxynitrides, the interface's own dipole and the other properties are unchecked.", "properties": {"barrier for holes": {"bar": "missed, with an error in a change of 0.63 eV, where 0.5 was allowed and predicting no change gives 1.03", "least_change_taken_as_resolved": "0.65 eV"}}, "failed": {"barrier for electrons": "an error in a change of 1.63 eV, against a bar of 0.50 and 1.60 for predicting no change"}}, "known_limit": "Against 12 measured cases on GaN and SiC, ten of this method's conduction edges were within about 0.8 eV, as often high as low. MgO's was about 3 eV too low, and that of an oxide of Al and Ti 1.5 eV too high. So a change in the barrier for electrons between insulators was no better than predicting none. Where our DFT code holds a lanthanide's 4f shell in the core, it uses pslibrary's PAW files with an added f projector. That projector was set by agreement with VASP, so a repeat in VASP isn't wholly independent.", "caveats": ["The learned potential treated Dy as Y. DFT has Dy with its 4f shell in the core, so the edges leave out any 4f levels.", "By our own rule, a cell is partly crystallised if its cations' strongest Bragg peak is over half a perfect crystal's. Glassy ones have 0.15 to 0.4 of it, and some lie between.", "The hybrid's gaps of these glasses can miss those of real films by about 2 eV either way. Silica's is 9.9 eV against a measured 8.9 (Afanas'ev and Stesmans, 2000), and MgO's barriers on GaN are 2.3 eV for holes and 0.1 for electrons, against a measured 1.2 and 2.8 (Supardan and colleagues, 2019)."], "quench_ps": 14.1, "partly_crystallised": false, "strongest_bragg_peak_of_the_cations": 0.411, "barriers_ev": {"electrons": -0.548, "holes": 1.2}, "r2scan_gap_at_one_k_point_ev": 1.735, "largest_force_left_ev_angstrom": 0.303, "structure_from_learned_potential": {"lattice_angstrom": [[9.228, 5.328, 0.0], [-9.228, 5.328, 0.0], [0.0, 0.0, 45.705]], "sites_fractional": [["Si", 0.0026, 0.5052, 0.5986], ["Si", 0.1688, 0.8332, 0.5997], ["Si", 0.0016, 0.0009, 0.5996], ["Si", 0.1683, 0.3346, 0.6004], ["Si", 0.3413, 0.6691, 0.6002], ["Si", 0.3322, 0.1641, 0.6004], ["Si", 0.5001, 0.5026, 0.6005], ["Si", 0.6722, 0.8404, 0.6012], ["Si", 0.4987, 0.9998, 0.5978], ["Si", 0.6674, 0.336, 0.5989], ["Si", 0.8326, 0.6672, 0.5992], ["Si", 0.8308, 0.1684, 0.5994], ["C", 0.1729, 0.6691, 0.5861], ["C", 0.3322, 0.0, 0.5853], ["C", 0.1676, 0.1666, 0.5862], ["C", 0.335, 0.5013, 0.5859], ["C", 0.5045, 0.8355, 0.5857], ["C", 0.4984, 0.3342, 0.5867], ["C", 0.6666, 0.6698, 0.5865], ["C", 0.8362, 0.0037, 0.586], ["C", 0.6654, 0.1685, 0.5852], ["C", 0.8341, 0.502, 0.5852], ["C", 0.0011, 0.8332, 0.5861], ["C", 0.0, 0.3352, 0.5868], ["Si", 0.1683, 0.6673, 0.5446], ["Si", 0.3327, 0.0, 0.5443], ["Si", 0.1669, 0.1666, 0.5449], ["Si", 0.3338, 0.5004, 0.5448], ["Si", 0.5009, 0.8332, 0.5446], ["Si", 0.4992, 0.3335, 0.5449], ["Si", 0.6662, 0.6673, 0.5449], ["Si", 0.8336, 0.0003, 0.5447], ["Si", 0.6665, 0.1671, 0.5442], ["Si", 0.8333, 0.5003, 0.5443], ["Si", 0.0002, 0.8333, 0.5447], ["Si", 1.0, 0.3335, 0.545], ["C", 0.1667, 0.5, 0.5308], ["C", 0.3333, 0.8333, 0.5308], ["C", 0.1667, 1.0, 0.5308], ["C", 0.3333, 0.3333, 0.5308], ["C", 0.5, 0.6667, 0.5308], ["C", 0.5, 0.1667, 0.5308], ["C", 0.6667, 0.5, 0.5308], ["C", 0.8333, 0.8333, 0.5308], ["C", 0.6667, 1.0, 0.5308], ["C", 0.8333, 0.3333, 0.5308], ["C", 0.0, 0.6667, 0.5308], ["C", 0.0, 0.1667, 0.5308], ["Si", 0.1667, 0.5, 0.4894], ["Si", 0.3333, 0.8333, 0.4894], ["Si", 0.1667, 1.0, 0.4894], ["Si", 0.3333, 0.3333, 0.4894], ["Si", 0.5, 0.6667, 0.4894], ["Si", 0.5, 0.1667, 0.4894], ["Si", 0.6667, 0.5, 0.4894], ["Si", 0.8333, 0.8333, 0.4894], ["Si", 0.6667, 1.0, 0.4894], ["Si", 0.8333, 0.3333, 0.4894], ["Si", 0.0, 0.6667, 0.4894], ["Si", 0.0, 0.1667, 0.4894], ["C", 0.1667, 0.6667, 0.4756], ["C", 0.3333, 0.0, 0.4756], ["C", 0.1667, 0.1667, 0.4756], ["C", 0.3333, 0.5, 0.4756], ["C", 0.5, 0.8333, 0.4756], ["C", 0.5, 0.3333, 0.4756], ["C", 0.6667, 0.6667, 0.4756], ["C", 0.8333, 0.0, 0.4756], ["C", 0.6667, 0.1667, 0.4756], ["C", 0.8333, 0.5, 0.4756], ["C", 0.0, 0.8333, 0.4756], ["C", 0.0, 0.3333, 0.4756], ["Si", 0.1667, 0.6667, 0.4343], ["Si", 0.3333, 0.0, 0.4343], ["Si", 0.1667, 0.1667, 0.4343], ["Si", 0.3333, 0.5, 0.4343], ["Si", 0.5, 0.8333, 0.4343], ["Si", 0.5, 0.3333, 0.4343], ["Si", 0.6667, 0.6667, 0.4343], ["Si", 0.8333, 0.0, 0.4343], ["Si", 0.6667, 0.1667, 0.4343], ["Si", 0.8333, 0.5, 0.4343], ["Si", 0.0, 0.8333, 0.4343], ["Si", 0.0, 0.3333, 0.4343], ["C", 1.0, 0.5, 0.4207], ["C", 0.1667, 0.8333, 0.4207], ["C", 0.0, 0.0, 0.4207], ["C", 0.1667, 0.3333, 0.4207], ["C", 0.3333, 0.6667, 0.4207], ["C", 0.3333, 0.1667, 0.4207], ["C", 0.5, 0.5, 0.4207], ["C", 0.6667, 0.8333, 0.4207], ["C", 0.5, 1.0, 0.4207], ["C", 0.6667, 0.3333, 0.4207], ["C", 0.8333, 0.6667, 0.4207], ["C", 0.8333, 0.1667, 0.4207], ["Si", 1.0, 0.5, 0.3792], ["Si", 0.1667, 0.8333, 0.3792], ["Si", 0.0, 0.0, 0.3792], ["Si", 0.1667, 0.3333, 0.3792], ["Si", 0.3333, 0.6667, 0.3792], ["Si", 0.3333, 0.1667, 0.3792], ["Si", 0.5, 0.5, 0.3792], ["Si", 0.6667, 0.8333, 0.3792], ["Si", 0.5, 1.0, 0.3792], ["Si", 0.6667, 0.3333, 0.3792], ["Si", 0.8333, 0.6667, 0.3792], ["Si", 0.8333, 0.1667, 0.3792], ["C", 0.1667, 0.6667, 0.3654], ["C", 0.3333, 0.0, 0.3654], ["C", 0.1667, 0.1667, 0.3654], ["C", 0.3333, 0.5, 0.3654], ["C", 0.5, 0.8333, 0.3654], ["C", 0.5, 0.3333, 0.3654], ["C", 0.6667, 0.6667, 0.3654], ["C", 0.8333, 0.0, 0.3654], ["C", 0.6667, 0.1667, 0.3654], ["C", 0.8333, 0.5, 0.3654], ["C", 0.0, 0.8333, 0.3654], ["C", 0.0, 0.3333, 0.3654], ["H", 0.1667, 0.6667, 0.342], ["H", 0.3333, 0.0, 0.342], ["H", 0.1667, 0.1667, 0.342], ["H", 0.3333, 0.5, 0.342], ["H", 0.5, 0.8333, 0.342], ["H", 0.5, 0.3333, 0.342], ["H", 0.6667, 0.6667, 0.342], ["H", 0.8333, 0.0, 0.342], ["H", 0.6667, 0.1667, 0.342], ["H", 0.8333, 0.5, 0.342], ["H", 0.0, 0.8333, 0.342], ["H", 0.0, 0.3333, 0.342], ["Si", 0.9986, 0.5004, 0.9999], ["Si", 0.1657, 0.8338, 0.0001], ["Si", 0.9971, 0.0003, 0.9995], ["Si", 0.1665, 0.3351, 0.0009], ["Si", 0.3331, 0.6709, 0.9995], ["Si", 0.333, 0.1691, 0.0001], ["Si", 0.4977, 0.4998, 0.9999], ["Si", 0.6675, 0.8352, 0.9999], ["Si", 0.4994, 0.0012, 0.9997], ["Si", 0.6646, 0.3327, 0.0004], ["Si", 0.8335, 0.6682, 0.9997], ["Si", 0.8345, 0.1709, 0.9989], ["C", 0.1655, 0.667, 0.0138], ["C", 0.3328, 0.0013, 0.0133], ["C", 0.1651, 0.1668, 0.0135], ["C", 0.3331, 0.5034, 0.0135], ["C", 0.5007, 0.8355, 0.0133], ["C", 0.4993, 0.3348, 0.0142], ["C", 0.6659, 0.6669, 0.013], ["C", 0.8324, 0.003, 0.0134], ["C", 0.6662, 0.1665, 0.0135], ["C", 0.8318, 0.5006, 0.0136], ["C", 0.9995, 0.8346, 0.0137], ["C", 0.0001, 0.3351, 0.0136], ["Si", 0.1664, 0.6665, 0.055], ["Si", 0.3332, 0.0003, 0.0549], ["Si", 0.1662, 0.1663, 0.055], ["Si", 0.3333, 0.5009, 0.055], ["Si", 0.5003, 0.8339, 0.0549], ["Si", 0.5, 0.3337, 0.0552], ["Si", 0.6666, 0.6665, 0.0548], ["Si", 0.8331, 0.0008, 0.0548], ["Si", 0.6666, 0.1662, 0.0549], ["Si", 0.8331, 0.5003, 0.055], ["Si", 1.0, 0.8335, 0.0549], ["Si", 0.9999, 0.3336, 0.055], ["C", 0.1667, 0.5, 0.0687], ["C", 0.3333, 0.8333, 0.0687], ["C", 0.1667, 1.0, 0.0687], ["C", 0.3333, 0.3333, 0.0687], ["C", 0.5, 0.6667, 0.0687], ["C", 0.5, 0.1667, 0.0687], ["C", 0.6667, 0.5, 0.0687], ["C", 0.8333, 0.8333, 0.0687], ["C", 0.6667, 1.0, 0.0687], ["C", 0.8333, 0.3333, 0.0687], ["C", 0.0, 0.6667, 0.0687], ["C", 0.0, 0.1667, 0.0687], ["Si", 0.1667, 0.5, 0.1102], ["Si", 0.3333, 0.8333, 0.1102], ["Si", 0.1667, 1.0, 0.1102], ["Si", 0.3333, 0.3333, 0.1102], ["Si", 0.5, 0.6667, 0.1102], ["Si", 0.5, 0.1667, 0.1102], ["Si", 0.6667, 0.5, 0.1102], ["Si", 0.8333, 0.8333, 0.1102], ["Si", 0.6667, 1.0, 0.1102], ["Si", 0.8333, 0.3333, 0.1102], ["Si", 0.0, 0.6667, 0.1102], ["Si", 0.0, 0.1667, 0.1102], ["C", 0.1667, 0.6667, 0.124], ["C", 0.3333, 0.0, 0.124], ["C", 0.1667, 0.1667, 0.124], ["C", 0.3333, 0.5, 0.124], ["C", 0.5, 0.8333, 0.124], ["C", 0.5, 0.3333, 0.124], ["C", 0.6667, 0.6667, 0.124], ["C", 0.8333, 0.0, 0.124], ["C", 0.6667, 0.1667, 0.124], ["C", 0.8333, 0.5, 0.124], ["C", 0.0, 0.8333, 0.124], ["C", 0.0, 0.3333, 0.124], ["Si", 0.1667, 0.6667, 0.1653], ["Si", 0.3333, 0.0, 0.1653], ["Si", 0.1667, 0.1667, 0.1653], ["Si", 0.3333, 0.5, 0.1653], ["Si", 0.5, 0.8333, 0.1653], ["Si", 0.5, 0.3333, 0.1653], ["Si", 0.6667, 0.6667, 0.1653], ["Si", 0.8333, 0.0, 0.1653], ["Si", 0.6667, 0.1667, 0.1653], ["Si", 0.8333, 0.5, 0.1653], ["Si", 0.0, 0.8333, 0.1653], ["Si", 0.0, 0.3333, 0.1653], ["C", 1.0, 0.5, 0.1789], ["C", 0.1667, 0.8333, 0.1789], ["C", 0.0, 0.0, 0.1789], ["C", 0.1667, 0.3333, 0.1789], ["C", 0.3333, 0.6667, 0.1789], ["C", 0.3333, 0.1667, 0.1789], ["C", 0.5, 0.5, 0.1789], ["C", 0.6667, 0.8333, 0.1789], ["C", 0.5, 1.0, 0.1789], ["C", 0.6667, 0.3333, 0.1789], ["C", 0.8333, 0.6667, 0.1789], ["C", 0.8333, 0.1667, 0.1789], ["Si", 1.0, 0.5, 0.2204], ["Si", 0.1667, 0.8333, 0.2204], ["Si", 0.0, 0.0, 0.2204], ["Si", 0.1667, 0.3333, 0.2204], ["Si", 0.3333, 0.6667, 0.2204], ["Si", 0.3333, 0.1667, 0.2204], ["Si", 0.5, 0.5, 0.2204], ["Si", 0.6667, 0.8333, 0.2204], ["Si", 0.5, 1.0, 0.2204], ["Si", 0.6667, 0.3333, 0.2204], ["Si", 0.8333, 0.6667, 0.2204], ["Si", 0.8333, 0.1667, 0.2204], ["C", 0.1667, 0.6667, 0.2342], ["C", 0.3333, 0.0, 0.2342], ["C", 0.1667, 0.1667, 0.2342], ["C", 0.3333, 0.5, 0.2342], ["C", 0.5, 0.8333, 0.2342], ["C", 0.5, 0.3333, 0.2342], ["C", 0.6667, 0.6667, 0.2342], ["C", 0.8333, 0.0, 0.2342], ["C", 0.6667, 0.1667, 0.2342], ["C", 0.8333, 0.5, 0.2342], ["C", 0.0, 0.8333, 0.2342], ["C", 0.0, 0.3333, 0.2342], ["H", 0.1667, 0.6667, 0.2576], ["H", 0.3333, 0.0, 0.2576], ["H", 0.1667, 0.1667, 0.2576], ["H", 0.3333, 0.5, 0.2576], ["H", 0.5, 0.8333, 0.2576], ["H", 0.5, 0.3333, 0.2576], ["H", 0.6667, 0.6667, 0.2576], ["H", 0.8333, 0.0, 0.2576], ["H", 0.6667, 0.1667, 0.2576], ["H", 0.8333, 0.5, 0.2576], ["H", 0.0, 0.8333, 0.2576], ["H", 0.0, 0.3333, 0.2576], ["O", 0.9873, 0.8383, 0.9195], ["O", 0.5571, 0.6052, 0.8028], ["O", 0.8023, 0.1585, 0.6347], ["N", 0.996, 0.3447, 0.9027], ["N", 0.265, 0.8101, 0.6847], ["O", 0.131, 0.9689, 0.8677], ["O", 0.6584, 0.3181, 0.9649], ["O", 0.9916, 0.7837, 0.6806], ["O", 0.5267, 0.0876, 0.6815], ["O", 0.487, 0.8274, 0.9081], ["O", 0.8067, 0.0064, 0.9123], ["Nb", 0.4959, 0.8754, 0.7677], ["O", 0.6189, 0.4462, 0.8525], ["N", 0.7003, 0.7348, 0.9028], ["O", 0.3283, 0.1485, 0.6366], ["Nb", 0.3886, 0.6068, 0.8213], ["Nb", 0.3509, 0.8267, 0.9329], ["O", 0.2661, 0.4136, 0.8015], ["Nb", 0.521, 0.1767, 0.9346], ["O", 0.3534, 0.7553, 0.736], ["O", 0.9792, 0.9915, 0.9641], ["Nb", 0.213, 0.5623, 0.7198], ["O", 0.2184, 0.0487, 0.8111], ["O", 0.7892, 0.1253, 0.6936], ["Nb", 0.91, 0.6701, 0.7188], ["Nb", 0.2351, 0.8744, 0.7261], ["N", 0.6777, 0.2193, 0.912], ["Nb", 0.6729, 0.3987, 0.8182], ["O", 0.9424, 0.1114, 0.7477], ["Nb", 0.165, 0.3905, 0.8803], ["Nb", 0.5068, 0.6877, 0.6663], ["O", 0.1025, 0.5013, 0.6841], ["Nb", 0.0971, 0.0803, 0.7198], ["O", 0.677, 0.6657, 0.6795], ["O", 0.6709, 0.3498, 0.6346], ["Nb", 0.8645, 0.3238, 0.9311], ["O", 0.3415, 0.1831, 0.9643], ["Nb", 0.8232, 0.8769, 0.9349], ["Nb", 0.9958, 0.6566, 0.9393], ["O", 0.6048, 0.0263, 0.8609], ["Nb", 0.6633, 0.0385, 0.6637], ["O", 0.3707, 0.6756, 0.6362], ["O", 0.4782, 0.484, 0.9641], ["Dy", 0.0235, 0.029, 0.8331], ["O", 0.8237, 0.6647, 0.635], ["O", 0.6316, 0.0514, 0.7421], ["Nb", 0.3374, 0.9953, 0.6659], ["Nb", 0.0682, 0.6449, 0.6685], ["O", 0.6235, 0.011, 0.8004], ["O", 0.8454, 0.1924, 0.9632], ["Nb", 0.8596, 0.8514, 0.6638], ["N", 0.356, 0.9769, 0.7602], ["O", 0.8739, 0.8601, 0.7995], ["O", 0.1693, 0.7082, 0.915], ["O", 0.4904, 0.9943, 0.6333], ["O", 0.3397, 0.6938, 0.9638], ["O", 0.4898, 0.0007, 0.9631], ["Nb", 0.6464, 0.8557, 0.8812], ["O", 0.5029, 0.5068, 0.6371], ["N", 0.3792, 0.739, 0.7982], ["N", 0.892, 0.9482, 0.6996], ["O", 0.7728, 0.2981, 0.828], ["O", 0.9918, 0.9871, 0.6356], ["O", 0.0085, 0.5339, 0.6338], ["O", 0.5681, 0.854, 0.689], ["Nb", 0.17, 0.993, 0.9058], ["O", 0.8444, 0.678, 0.9635], ["N", 0.2126, 0.1842, 0.7575], ["O", 0.1357, 0.239, 0.6993], ["O", 0.1645, 0.823, 0.9642], ["Dy", 0.6595, 0.5086, 0.897], ["O", 0.7623, 0.6345, 0.7456], ["O", 0.482, 0.323, 0.9178], ["N", 0.0772, 0.654, 0.7251], ["Nb", 0.3304, 0.1238, 0.7797], ["O", 0.3676, 0.5478, 0.6927], ["Nb", 0.1163, 0.2855, 0.777], ["O", 0.5233, 0.3675, 0.6858], ["O", 0.7871, 0.5648, 0.7991], ["O", 0.1802, 0.3371, 0.9649], ["N", 0.6483, 0.8257, 0.7562], ["O", 0.9705, 0.1842, 0.8057], ["Nb", 0.7253, 0.715, 0.7806], ["O", 0.3291, 0.4583, 0.9071], ["O", 0.5277, 0.7227, 0.853], ["O", 0.1843, 0.1689, 0.916], ["Nb", 0.7349, 0.0989, 0.8321], ["O", 0.6782, 0.8356, 0.9641], ["N", 0.986, 0.5041, 0.9621], ["Nb", 0.3233, 0.3427, 0.9392], ["O", 0.1765, 0.833, 0.6357], ["O", 0.8562, 0.516, 0.9133], ["Dy", 0.3074, 0.3142, 0.6679], ["O", 0.5144, 0.2786, 0.7935], ["O", 0.1796, 0.3347, 0.635], ["Nb", 0.7654, 0.0013, 0.7295], ["O", 0.1278, 0.2359, 0.8589], ["N", 0.2478, 0.0488, 0.6986], ["O", 0.8077, 0.9788, 0.8514], ["N", 0.847, 0.5227, 0.688], ["O", 0.0553, 0.8751, 0.7373], ["N", 0.1308, 0.427, 0.7486], ["Nb", 0.6802, 0.4811, 0.6646], ["N", 0.6846, 0.857, 0.6397], ["O", 0.2346, 0.539, 0.8519], ["N", 0.3533, 0.003, 0.9151]]}, "structure_after_r2scan": {"lattice_angstrom": [[9.228, 5.328, 0.0], [-9.228, 5.328, 0.0], [0.0, 0.0, 45.705]], "sites_fractional": [["Si", 0.0006, 0.5017, 0.5983], ["Si", 0.1685, 0.8299, 0.5996], ["Si", 0.9996, 0.9976, 0.5997], ["Si", 0.1665, 0.3313, 0.6004], ["Si", 0.3391, 0.6653, 0.5998], ["Si", 0.3307, 0.1598, 0.6007], ["Si", 0.4978, 0.4982, 0.6002], ["Si", 0.6699, 0.8363, 0.601], ["Si", 0.4978, 0.9969, 0.5978], ["Si", 0.666, 0.3327, 0.5987], ["Si", 0.8312, 0.6641, 0.599], ["Si", 0.8293, 0.1652, 0.5995], ["C", 0.1711, 0.6657, 0.5859], ["C", 0.3316, 0.9972, 0.5854], ["C", 0.1661, 0.1634, 0.5866], ["C", 0.3332, 0.4979, 0.5859], ["C", 0.5028, 0.8326, 0.5857], ["C", 0.4969, 0.3307, 0.5868], ["C", 0.665, 0.6663, 0.5865], ["C", 0.8348, 0.0007, 0.5862], ["C", 0.6646, 0.166, 0.5853], ["C", 0.8325, 0.4992, 0.5851], ["C", 0.0004, 0.8306, 0.5864], ["C", 0.9985, 0.3321, 0.5869], ["Si", 0.1681, 0.6667, 0.5446], ["Si", 0.3326, 0.9996, 0.5444], ["Si", 0.1666, 0.1658, 0.545], ["Si", 0.3334, 0.4997, 0.5447], ["Si", 0.5007, 0.8328, 0.5445], ["Si", 0.4987, 0.3326, 0.5449], ["Si", 0.6659, 0.6668, 0.5449], ["Si", 0.8335, 0.9999, 0.5448], ["Si", 0.6663, 0.1667, 0.5443], ["Si", 0.833, 0.4999, 0.5442], ["Si", 0.0002, 0.8329, 0.5447], ["Si", 0.9996, 0.3328, 0.5449], ["C", 0.1667, 0.5, 0.5308], ["C", 0.3333, 0.8333, 0.5308], ["C", 0.1667, 1.0, 0.5308], ["C", 0.3333, 0.3333, 0.5308], ["C", 0.5, 0.6667, 0.5308], ["C", 0.5, 0.1667, 0.5308], ["C", 0.6667, 0.5, 0.5308], ["C", 0.8333, 0.8333, 0.5308], ["C", 0.6667, 1.0, 0.5308], ["C", 0.8333, 0.3333, 0.5308], ["C", 0.0, 0.6667, 0.5308], ["C", 0.0, 0.1667, 0.5308], ["Si", 0.1667, 0.5, 0.4894], ["Si", 0.3333, 0.8333, 0.4894], ["Si", 0.1667, 1.0, 0.4894], ["Si", 0.3333, 0.3333, 0.4894], ["Si", 0.5, 0.6667, 0.4894], ["Si", 0.5, 0.1667, 0.4894], ["Si", 0.6667, 0.5, 0.4894], ["Si", 0.8333, 0.8333, 0.4894], ["Si", 0.6667, 1.0, 0.4894], ["Si", 0.8333, 0.3333, 0.4894], ["Si", 0.0, 0.6667, 0.4894], ["Si", 0.0, 0.1667, 0.4894], ["C", 0.1667, 0.6667, 0.4756], ["C", 0.3333, 0.0, 0.4756], ["C", 0.1667, 0.1667, 0.4756], ["C", 0.3333, 0.5, 0.4756], ["C", 0.5, 0.8333, 0.4756], ["C", 0.5, 0.3333, 0.4756], ["C", 0.6667, 0.6667, 0.4756], ["C", 0.8333, 0.0, 0.4756], ["C", 0.6667, 0.1667, 0.4756], ["C", 0.8333, 0.5, 0.4756], ["C", 0.0, 0.8333, 0.4756], ["C", 0.0, 0.3333, 0.4756], ["Si", 0.1667, 0.6667, 0.4343], ["Si", 0.3333, 0.0, 0.4343], ["Si", 0.1667, 0.1667, 0.4343], ["Si", 0.3333, 0.5, 0.4343], ["Si", 0.5, 0.8333, 0.4343], ["Si", 0.5, 0.3333, 0.4343], ["Si", 0.6667, 0.6667, 0.4343], ["Si", 0.8333, 0.0, 0.4343], ["Si", 0.6667, 0.1667, 0.4343], ["Si", 0.8333, 0.5, 0.4343], ["Si", 0.0, 0.8333, 0.4343], ["Si", 0.0, 0.3333, 0.4343], ["C", 1.0, 0.5, 0.4207], ["C", 0.1667, 0.8333, 0.4207], ["C", 0.0, 0.0, 0.4207], ["C", 0.1667, 0.3333, 0.4207], ["C", 0.3333, 0.6667, 0.4207], ["C", 0.3333, 0.1667, 0.4207], ["C", 0.5, 0.5, 0.4207], ["C", 0.6667, 0.8333, 0.4207], ["C", 0.5, 1.0, 0.4207], ["C", 0.6667, 0.3333, 0.4207], ["C", 0.8333, 0.6667, 0.4207], ["C", 0.8333, 0.1667, 0.4207], ["Si", 1.0, 0.5, 0.3792], ["Si", 0.1667, 0.8333, 0.3792], ["Si", 0.0, 0.0, 0.3792], ["Si", 0.1667, 0.3333, 0.3792], ["Si", 0.3333, 0.6667, 0.3792], ["Si", 0.3333, 0.1667, 0.3792], ["Si", 0.5, 0.5, 0.3792], ["Si", 0.6667, 0.8333, 0.3792], ["Si", 0.5, 1.0, 0.3792], ["Si", 0.6667, 0.3333, 0.3792], ["Si", 0.8333, 0.6667, 0.3792], ["Si", 0.8333, 0.1667, 0.3792], ["C", 0.1667, 0.6667, 0.3654], ["C", 0.3333, 0.0, 0.3654], ["C", 0.1667, 0.1667, 0.3654], ["C", 0.3333, 0.5, 0.3654], ["C", 0.5, 0.8333, 0.3654], ["C", 0.5, 0.3333, 0.3654], ["C", 0.6667, 0.6667, 0.3654], ["C", 0.8333, 0.0, 0.3654], ["C", 0.6667, 0.1667, 0.3654], ["C", 0.8333, 0.5, 0.3654], ["C", 0.0, 0.8333, 0.3654], ["C", 0.0, 0.3333, 0.3654], ["H", 0.1667, 0.6667, 0.342], ["H", 0.3333, 0.0, 0.342], ["H", 0.1667, 0.1667, 0.342], ["H", 0.3333, 0.5, 0.342], ["H", 0.5, 0.8333, 0.342], ["H", 0.5, 0.3333, 0.342], ["H", 0.6667, 0.6667, 0.342], ["H", 0.8333, 0.0, 0.342], ["H", 0.6667, 0.1667, 0.342], ["H", 0.8333, 0.5, 0.342], ["H", 0.0, 0.8333, 0.342], ["H", 0.0, 0.3333, 0.342], ["Si", 0.9996, 0.5, 0.0003], ["Si", 0.1663, 0.8332, 0.0004], ["Si", 0.9971, 0.9995, 0.9991], ["Si", 0.1673, 0.3342, 0.0008], ["Si", 0.3339, 0.6709, 0.9997], ["Si", 0.3325, 0.1688, 0.9999], ["Si", 0.4997, 0.5011, 0.0008], ["Si", 0.6681, 0.8344, 1.0], ["Si", 0.5, 0.0008, 0.9997], ["Si", 0.6651, 0.3324, 0.0007], ["Si", 0.8347, 0.6677, 0.9998], ["Si", 0.8347, 0.1702, 0.9993], ["C", 0.1665, 0.6669, 0.014], ["C", 0.3334, 0.0014, 0.0131], ["C", 0.1649, 0.1658, 0.0134], ["C", 0.3336, 0.5033, 0.0136], ["C", 0.5015, 0.8353, 0.0133], ["C", 0.4995, 0.3344, 0.0141], ["C", 0.6674, 0.6672, 0.0133], ["C", 0.8328, 0.0025, 0.0133], ["C", 0.6665, 0.1662, 0.0136], ["C", 0.8321, 0.5, 0.0136], ["C", 0.0002, 0.8345, 0.0136], ["C", 0.0011, 0.3345, 0.0136], ["Si", 0.1665, 0.6663, 0.0551], ["Si", 0.3333, 0.0003, 0.0548], ["Si", 0.166, 0.1659, 0.0548], ["Si", 0.3332, 0.5008, 0.055], ["Si", 0.5005, 0.8339, 0.0548], ["Si", 0.4998, 0.3334, 0.0552], ["Si", 0.667, 0.6666, 0.0549], ["Si", 0.8332, 0.0007, 0.0547], ["Si", 0.6665, 0.166, 0.0549], ["Si", 0.8331, 0.5001, 0.055], ["Si", 0.0001, 0.8336, 0.0549], ["Si", 0.0002, 0.3334, 0.055], ["C", 0.1667, 0.5, 0.0687], ["C", 0.3333, 0.8333, 0.0687], ["C", 0.1667, 1.0, 0.0687], ["C", 0.3333, 0.3333, 0.0687], ["C", 0.5, 0.6667, 0.0687], ["C", 0.5, 0.1667, 0.0687], ["C", 0.6667, 0.5, 0.0687], ["C", 0.8333, 0.8333, 0.0687], ["C", 0.6667, 1.0, 0.0687], ["C", 0.8333, 0.3333, 0.0687], ["C", 0.0, 0.6667, 0.0687], ["C", 0.0, 0.1667, 0.0687], ["Si", 0.1667, 0.5, 0.1102], ["Si", 0.3333, 0.8333, 0.1102], ["Si", 0.1667, 1.0, 0.1102], ["Si", 0.3333, 0.3333, 0.1102], ["Si", 0.5, 0.6667, 0.1102], ["Si", 0.5, 0.1667, 0.1102], ["Si", 0.6667, 0.5, 0.1102], ["Si", 0.8333, 0.8333, 0.1102], ["Si", 0.6667, 1.0, 0.1102], ["Si", 0.8333, 0.3333, 0.1102], ["Si", 0.0, 0.6667, 0.1102], ["Si", 0.0, 0.1667, 0.1102], ["C", 0.1667, 0.6667, 0.124], ["C", 0.3333, 0.0, 0.124], ["C", 0.1667, 0.1667, 0.124], ["C", 0.3333, 0.5, 0.124], ["C", 0.5, 0.8333, 0.124], ["C", 0.5, 0.3333, 0.124], ["C", 0.6667, 0.6667, 0.124], ["C", 0.8333, 0.0, 0.124], ["C", 0.6667, 0.1667, 0.124], ["C", 0.8333, 0.5, 0.124], ["C", 0.0, 0.8333, 0.124], ["C", 0.0, 0.3333, 0.124], ["Si", 0.1667, 0.6667, 0.1653], ["Si", 0.3333, 0.0, 0.1653], ["Si", 0.1667, 0.1667, 0.1653], ["Si", 0.3333, 0.5, 0.1653], ["Si", 0.5, 0.8333, 0.1653], ["Si", 0.5, 0.3333, 0.1653], ["Si", 0.6667, 0.6667, 0.1653], ["Si", 0.8333, 0.0, 0.1653], ["Si", 0.6667, 0.1667, 0.1653], ["Si", 0.8333, 0.5, 0.1653], ["Si", 0.0, 0.8333, 0.1653], ["Si", 0.0, 0.3333, 0.1653], ["C", 1.0, 0.5, 0.1789], ["C", 0.1667, 0.8333, 0.1789], ["C", 0.0, 0.0, 0.1789], ["C", 0.1667, 0.3333, 0.1789], ["C", 0.3333, 0.6667, 0.1789], ["C", 0.3333, 0.1667, 0.1789], ["C", 0.5, 0.5, 0.1789], ["C", 0.6667, 0.8333, 0.1789], ["C", 0.5, 1.0, 0.1789], ["C", 0.6667, 0.3333, 0.1789], ["C", 0.8333, 0.6667, 0.1789], ["C", 0.8333, 0.1667, 0.1789], ["Si", 1.0, 0.5, 0.2204], ["Si", 0.1667, 0.8333, 0.2204], ["Si", 0.0, 0.0, 0.2204], ["Si", 0.1667, 0.3333, 0.2204], ["Si", 0.3333, 0.6667, 0.2204], ["Si", 0.3333, 0.1667, 0.2204], ["Si", 0.5, 0.5, 0.2204], ["Si", 0.6667, 0.8333, 0.2204], ["Si", 0.5, 1.0, 0.2204], ["Si", 0.6667, 0.3333, 0.2204], ["Si", 0.8333, 0.6667, 0.2204], ["Si", 0.8333, 0.1667, 0.2204], ["C", 0.1667, 0.6667, 0.2342], ["C", 0.3333, 0.0, 0.2342], ["C", 0.1667, 0.1667, 0.2342], ["C", 0.3333, 0.5, 0.2342], ["C", 0.5, 0.8333, 0.2342], ["C", 0.5, 0.3333, 0.2342], ["C", 0.6667, 0.6667, 0.2342], ["C", 0.8333, 0.0, 0.2342], ["C", 0.6667, 0.1667, 0.2342], ["C", 0.8333, 0.5, 0.2342], ["C", 0.0, 0.8333, 0.2342], ["C", 0.0, 0.3333, 0.2342], ["H", 0.1667, 0.6667, 0.2576], ["H", 0.3333, 0.0, 0.2576], ["H", 0.1667, 0.1667, 0.2576], ["H", 0.3333, 0.5, 0.2576], ["H", 0.5, 0.8333, 0.2576], ["H", 0.5, 0.3333, 0.2576], ["H", 0.6667, 0.6667, 0.2576], ["H", 0.8333, 0.0, 0.2576], ["H", 0.6667, 0.1667, 0.2576], ["H", 0.8333, 0.5, 0.2576], ["H", 0.0, 0.8333, 0.2576], ["H", 0.0, 0.3333, 0.2576], ["O", 0.994, 0.8412, 0.9195], ["O", 0.5434, 0.5579, 0.8045], ["O", 0.8, 0.1517, 0.635], ["N", 0.9986, 0.3338, 0.9047], ["N", 0.2717, 0.7953, 0.6839], ["O", 0.1394, 0.9626, 0.8677], ["O", 0.6588, 0.3177, 0.965], ["O", 0.9993, 0.7765, 0.6785], ["O", 0.5263, 0.07, 0.6828], ["O", 0.489, 0.8244, 0.9079], ["O", 0.805, 0.9911, 0.9109], ["Nb", 0.4825, 0.8374, 0.7695], ["O", 0.6304, 0.4179, 0.852], ["N", 0.6992, 0.7178, 0.9036], ["O", 0.3253, 0.1413, 0.6371], ["Nb", 0.3781, 0.566, 0.8226], ["Nb", 0.354, 0.8239, 0.9327], ["O", 0.2455, 0.3764, 0.8008], ["Nb", 0.5217, 0.1754, 0.9351], ["O", 0.3423, 0.7241, 0.7362], ["O", 0.9795, 0.9898, 0.9637], ["Nb", 0.1948, 0.5363, 0.7195], ["O", 0.207, 0.0048, 0.8098], ["O", 0.7929, 0.0955, 0.6931], ["Nb", 0.9068, 0.6693, 0.7171], ["Nb", 0.2376, 0.8508, 0.7258], ["N", 0.6785, 0.2208, 0.9121], ["Nb", 0.6676, 0.3633, 0.8167], ["O", 0.928, 0.0743, 0.7467], ["Nb", 0.1504, 0.3364, 0.8832], ["Nb", 0.4963, 0.671, 0.666], ["O", 0.0938, 0.485, 0.6829], ["Nb", 0.087, 0.0484, 0.7204], ["O", 0.6667, 0.6497, 0.6787], ["O", 0.6681, 0.3433, 0.6344], ["Nb", 0.865, 0.3232, 0.9319], ["O", 0.3393, 0.1835, 0.9639], ["Nb", 0.8211, 0.8673, 0.935], ["Nb", 0.0016, 0.6573, 0.9397], ["O", 0.632, 0.0195, 0.8616], ["Nb", 0.6634, 0.0251, 0.6634], ["O", 0.3658, 0.6683, 0.6359], ["O", 0.4859, 0.4917, 0.9646], ["Dy", 0.0134, 0.9902, 0.8315], ["O", 0.8208, 0.6609, 0.6352], ["O", 0.6238, 0.0174, 0.7422], ["Nb", 0.338, 0.9832, 0.6661], ["Nb", 0.0696, 0.6375, 0.6677], ["O", 0.6106, 0.9741, 0.8009], ["O", 0.8441, 0.191, 0.9634], ["Nb", 0.8513, 0.8345, 0.6625], ["N", 0.3536, 0.947, 0.7609], ["O", 0.856, 0.8163, 0.7988], ["O", 0.1734, 0.7042, 0.9154], ["O", 0.4913, 0.9888, 0.6335], ["O", 0.3414, 0.693, 0.9639], ["O", 0.4927, 0.001, 0.9631], ["Nb", 0.6433, 0.8333, 0.8803], ["O", 0.4981, 0.4999, 0.6371], ["N", 0.3669, 0.6995, 0.7991], ["N", 0.8807, 0.8956, 0.7027], ["O", 0.7722, 0.2667, 0.8237], ["O", 0.9862, 0.9782, 0.6361], ["O", 0.002, 0.5267, 0.6335], ["O", 0.5667, 0.8361, 0.6899], ["Nb", 0.1723, 0.0003, 0.9055], ["O", 0.8477, 0.6759, 0.9636], ["N", 0.1999, 0.1569, 0.7581], ["O", 0.122, 0.2004, 0.6979], ["O", 0.1645, 0.8201, 0.9645], ["Dy", 0.6678, 0.4934, 0.8958], ["O", 0.7558, 0.6124, 0.7441], ["O", 0.4849, 0.3238, 0.9181], ["N", 0.0711, 0.6381, 0.7238], ["Nb", 0.319, 0.0903, 0.7792], ["O", 0.3574, 0.5291, 0.6919], ["Nb", 0.0987, 0.2528, 0.7758], ["O", 0.5155, 0.3512, 0.6858], ["O", 0.775, 0.525, 0.7959], ["O", 0.183, 0.3372, 0.9648], ["N", 0.6317, 0.7862, 0.7565], ["O", 0.9497, 0.1391, 0.8049], ["Nb", 0.7064, 0.6731, 0.7803], ["O", 0.3295, 0.4593, 0.9086], ["O", 0.5171, 0.6923, 0.8538], ["O", 0.188, 0.1854, 0.9112], ["Nb", 0.744, 0.0712, 0.8294], ["O", 0.6781, 0.8323, 0.9641], ["N", 0.9899, 0.5044, 0.9625], ["Nb", 0.3344, 0.3551, 0.9402], ["O", 0.1799, 0.8273, 0.6356], ["O", 0.8673, 0.5154, 0.913], ["Dy", 0.2977, 0.301, 0.6675], ["O", 0.497, 0.2406, 0.795], ["O", 0.1747, 0.3295, 0.6351], ["Nb", 0.7477, 0.9608, 0.7289], ["O", 0.0747, 0.1839, 0.8584], ["N", 0.2496, 0.0261, 0.7004], ["O", 0.7964, 0.9299, 0.849], ["N", 0.843, 0.516, 0.6877], ["O", 0.0625, 0.8567, 0.7391], ["N", 0.1136, 0.3937, 0.7472], ["Nb", 0.6722, 0.4678, 0.6649], ["N", 0.6797, 0.8473, 0.6398], ["O", 0.2336, 0.4842, 0.8536], ["N", 0.3488, 0.003, 0.9164]]}, "definitions": "The barrier for holes is the channel's valence edge less the insulator's, and that for electrons is the insulator's conduction edge less the channel's. By our own rule, the glass's valence edge passes over one filled level for every 20 anions, which in oxides usually puts it 0.2 to 0.7 eV under the highest, and with nitrogen can put it further. Its conduction edge passes over up to as many empty levels that are spread over fewer than ten atoms.", "run_times": ["r²SCAN and HSE06 on the channel's crystal in our DFT code (8 atoms): 8 s on 16 vCPUs (Intel Xeon).", "melt, quench and vibrations of the glass with PET-MAD, 6 runs (102 atoms): 1,479 to 1,631 s each on 4 vCPUs (AMD EPYC).", "r²SCAN relaxation of the glass in our DFT code, 6 runs (102 atoms): 227 to 1,073 s each on 16 vCPUs (AMD EPYC, Intel Xeon).", "levels of the glass in our DFT code, once with HSE06 and twice with dielectric-dependent PBE0, 6 runs (102 atoms): 293 to 530 s each on 16 vCPUs (AMD EPYC, Intel Xeon).", "melt and quench of the insulator on the channel with PET-MAD, 10 runs (274 atoms): 668 to 3,452 s each on 16 vCPUs (AMD EPYC, Intel Xeon).", "r²SCAN relaxation of the stack in our DFT code, 10 runs (370 atoms): 207 to 444 s each on 16 vCPUs (AMD EPYC, Intel Xeon)."]}